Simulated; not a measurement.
{"formula": "BaSc(BO3)2", "space_group": "C2/c", "property": "relaxed structure and formation energy", "method": {"name": "r²SCAN", "program": "dft", "known_error": "On oxides and halides in our tests, it missed measured formation enthalpies by 0.07 eV per atom and volumes by 1% on average. Its competing phases and elements may have used any of our builds. Put on one zero, their energies agreed within 0.13 meV per atom in nine of ten, but about one magnetic run in fifty ended in another state."}, "notes": ["A learned potential took the relaxation's first steps, and DFT finished it. No distortion of lower symmetry was looked for, except any that an order of spins or orbitals brings, so the crystal may be unstable against one.", "The hull is built from a list of measured and predicted phases of these elements, in the same method. Most of those were relaxed by a learned potential and then loosely by DFT, which in a few left the potential's cell as it was.", "In our tests the cohesive energies of 22 transition metals missed by 0.4 eV per atom on average, and a compound carries its elements' errors in proportion.", "A label such as O1 counts that element's sites, in the structure's order.", "The formation energy is relative to bcc Ba, hcp Sc (ferromagnetic in r²SCAN, unlike the real metal; the moments lower that metal by about 40 meV per Sc atom), α-rhombohedral B and O₂ molecules.", "Our list of phases has no other structure of this formula, so none was compared.", "By the formula's charges, its anions' p bands have holes, which r²SCAN tends to spread too far. A real crystal would probably trap those, on single anions or between two, and so have a wider gap.", "r²SCAN can choose the wrong magnetic order, or give one to a crystal that really has none."], "caution": "Some of these results are doubtful; see the notes after them.", "structure": {"cell": {"a": 8.556, "b": 9.672, "c": 6.824, "beta": 108.71}, "sites": [["Ba", "4e", 0, 0.1201, 0.25], ["Sc", "4e", 0, 0.6875, 0.25], ["B", "8f", 0.2108, 0.4109, 0.2061], ["O", "8f", 0.0971, 0.3289, 0.0693], ["O", "8f", 0.1389, 0.1421, 0.6819], ["O", "8f", 0.1789, 0.4527, 0.7274]], "relaxed_in": "r²SCAN", "before_relaxation": {"source": "a calculated one from the Alexandria database", "space_group": "C2/c", "cell": {"a": 8.669, "b": 9.739, "c": 6.935, "beta": 109.24}, "sites": [["Ba", "4e", 0, 0.1219, 0.25], ["Sc", "4e", 0, 0.6868, 0.25], ["B", "8f", 0.2116, 0.4116, 0.205], ["O", "8f", 0.0989, 0.3292, 0.0677], ["O", "8f", 0.1379, 0.141, 0.6825], ["O", "8f", 0.1788, 0.4524, 0.7275]]}}, "values": {"formation_energy_eV_per_atom": -2.892, "energy_above_hull_meV_per_atom": 110, "cohesive_energy_eV_per_atom": 6.44, "band_gap_eV": 0.23, "gap_is_direct": false, "least_direct_gap_eV": 0.3, "density_g_per_cm3": 3.72, "volume_Å3_per_atom": 13.37, "magnetic_order": "ferromagnetic", "kind_of_order_is_decided_in_this_method": false, "net_moment_μB_per_formula_unit": 1.0, "dimensions_of_bonding": 3, "is_polar": false, "nearest_neighbours_Å": {"B–O": 1.36, "Sc–O": 2.07, "Ba–O": 2.64}, "neighbours": {"Ba": "8 O at 2.64 to 2.90 Å", "Sc": "6 O (2 at 2.07, 2 at 2.09 and 2 at 2.17 Å) [ScO₆ octahedron, angles 81 to 103°]", "B": "3 O (1 at 1.36 and 2 at 1.37 Å)", "O1": "1 B at 1.37 Å, 1 Sc at 2.07 Å (B–O–Sc 136°) and 1 Ba at 2.64 Å", "O2": "1 B at 1.37 Å, 1 Sc at 2.17 Å (B–O–Sc 130°) and 2 Ba at 2.81 and 2.90 Å", "O3": "1 B at 1.36 Å, 1 Sc at 2.09 Å (B–O–Sc 144°) and 1 Ba at 2.79 Å"}, "shortest_distances_of_other_pairs_Å": {"Ba–B": 3.14, "Ba–Sc": 3.89}, "lowest_mixture_of_other_formulas": [{"formula": "Ba2Sc2(B2O5)(BO3)2", "space_group": "C2/c", "share_of_atoms": 0.95, "formation_energy_eV_per_atom": -3.159, "structure_is_from": "the Materials Project"}, {"formula": "O2", "space_group": "C2/m", "share_of_atoms": 0.05, "formation_energy_eV_per_atom": -0.028, "structure_is_from": "the Materials Project"}], "energy_above_that_mixture_meV_per_atom": 110}, "notes_on_the_results": {"notes": ["No state with opposed spins was obtained to compare with parallel ones, so the kind of order isn't decided.", "A rougher run with slight opposed spins ended close enough in energy to parallel spins that those may not be the lowest, so the kind of order isn't decided.", "Through its 8 O, Ba shares edges with 2 Ba, 3 Sc and 2 B, and corners with 2 Sc and 4 B. Through its 6 O, Sc shares edges with 3 Ba, and corners with 2 Ba and 6 B. Through its 3 O, B shares an edge with 1 Ba, and corners with 2 Ba and 3 Sc.", "The band gap is indirect, from Γ to the zone-boundary point k = (0, 1, 0). Both edges of the gap belong to the minority spin. The least direct gap within one spin lies at the zone-boundary point k = (0, 1, 0). Here k is in the reciprocal axes of the conventional cell."]}, "run_times": {"relaxation_and_ground_state": ["The learned potential PET-MAD, first guess at the structure, which DFT may not use (20 atoms): 11 s on 4 vCPUs (Intel Xeon).", "r²SCAN single point, 2 runs (20 atoms): 13 s (84 k-points, light settings) and 21 s (45 k-points, spin-polarised) on 4 vCPUs (AMD EPYC).", "r²SCAN single point, 13 runs: from 10 s to 42 s (both of those: 20 atoms, 84 k-points, spin-polarised, light settings) on 16 vCPUs (AMD EPYC), summing to 3.7 min.", "r²SCAN relaxation, 3 runs (20 atoms): from 13 s (84 k-points, 6 steps) to 20 s (84 k-points, spin-polarised, 6 steps) on 16 vCPUs (AMD EPYC), summing to 46 s.", "r²SCAN single point with band energies, 3 runs (20 atoms, 144 k-points, spin-polarised): from 17 s (bands at 15 k-points) to 29 s (bands at 169 k-points) on 16 vCPUs (AMD EPYC), summing to 64 s.", "Together these used 92 vCPU-minutes."]}}